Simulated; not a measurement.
{"formula": "SnH3SBr3", "space_group": "Pmc2_1", "property": "electric field gradients and quadrupole couplings", "method": {"name": "r²SCAN+rVV10", "program": "dft", "known_error": "In our tests on 74 crystals, 83 quadrupole couplings of various elements lay typically 10% from the measured ones, and within 25% four times in five, though small ones can be far off."}, "notes": ["The gradients are for atoms at rest. Vzz is the tensor's principal value of largest size. A coupling is the size of eQVzz/h, for the isotope's tabulated quadrupole moment Q (Stone, IAEA, INDC(NDS)-0833, 2021). A site's number counts its element's sites in the structure's order.", "Spin–orbit coupling is left out, which can move the gradients at and beside Sn. In our tests it moved some heavy elements' by next to nothing, and Bi's in Bi₂Se₃ by over half.", "Our tests had no ²H.", "The remaining notes are on the crystal's structure and ground state.", "With spin–orbit coupling a gap in r²SCAN+rVV10 is usually too narrow, so it needn't be nearer the real one than the gap without."], "caution": "The crystal's structure or ground state is in some doubt; see the notes after the results.", "structure": {"cell": {"a": 5.836, "b": 7.977, "c": 8.112}, "sites": [["Sn", "2a", 0, 0.222, 0], ["H", "2b", 0.5, 0.2393, 0.2668], ["H", "4c", 0.3274, 0.4188, 0.3811], ["S", "2b", 0.5, 0.3104, 0.424], ["Br", "2a", 0, 0.0874, 0.348], ["Br", "2a", 0, 0.4479, 0.7243], ["Br", "2b", 0.5, 0.2154, 0.9949]], "relaxed_in": "r²SCAN+rVV10", "starting_structure": "a calculated one from the Alexandria database"}, "values": {"sites": {"Sn": {"Vzz_1e21_V_per_m2": -2.81, "asymmetry": 0.1}, "H1": {"Vzz_1e21_V_per_m2": 1.34, "asymmetry": 0.09, "isotope": "2H", "quadrupole_coupling_size_MHz": 0.093, "highest_NQR_line_MHz": 0.072}, "H2": {"Vzz_1e21_V_per_m2": 1.64, "asymmetry": 0.05, "isotope": "2H", "quadrupole_coupling_size_MHz": 0.113, "highest_NQR_line_MHz": 0.086}, "S": {"Vzz_1e21_V_per_m2": -12.6, "asymmetry": 0.25, "isotope": "33S", "quadrupole_coupling_size_MHz": 21.2, "highest_NQR_line_MHz": 10.7}, "Br1": {"Vzz_1e21_V_per_m2": 22.3, "asymmetry": 0.19, "Vzz_axis": "at 12° to its shortest bond (to Sn)", "isotope": "79Br", "quadrupole_coupling_size_MHz": 167, "highest_NQR_line_MHz": 83.8}, "Br2": {"Vzz_1e21_V_per_m2": 17.4, "asymmetry": 0.28, "Vzz_axis": "at 86° to the line to its nearest atom, an H", "isotope": "79Br", "quadrupole_coupling_size_MHz": 130, "highest_NQR_line_MHz": 65.9}, "Br3": {"Vzz_1e21_V_per_m2": 21.2, "asymmetry": 0.57, "Vzz_axis": "along a", "isotope": "79Br", "quadrupole_coupling_size_MHz": 158, "highest_NQR_line_MHz": 83.2}}}, "ground_state": {"method": "r²SCAN+rVV10", "program": "dft", "energy_above_hull_meV_per_atom": 25, "magnetic_order": "none"}, "notes_on_the_results": {"notes": ["By Löwdin's projections, Br1's p orbital along the axis of Vzz holds 1.64 electrons, and the two across it 1.90 each on average; Br2's p orbital along the axis of Vzz holds 1.68 electrons, and the two across it 1.90 each on average; Br3's p orbital along the axis of Vzz holds 1.64 electrons, and the two across it 1.90 each on average. These counts move charge from anions to cations, so they compare only between sites with like neighbours, and to about 0.03 electron. In our tests such counts followed large changes of a gradient, but not always those of about 10%.", "The remaining notes are on the crystal's structure and ground state.", "The crystal's relaxation began in space group Pc with 16 atoms in the primitive cell, and ended within 0.03 Å of the higher symmetry of space group Pmc2_1.", "The crystal's strongest bonds, judged by their lengths, formed chains before its relaxation, and now form a three-dimensional network.", "At its size, the gap in r²SCAN+rVV10 is typically 20 to 40% too narrow, by our tests, and can be under half the real one."]}, "run_times": {"this_property": ["r²SCAN+rVV10 single point with electric field gradients (16 atoms, 112 k-points): 23 s on 16 vCPUs (Intel Xeon).", "r²SCAN+rVV10 single point (16 atoms, 112 k-points): 21 s on 16 vCPUs (Intel Xeon).", "Together these used 12 vCPU-minutes."]}}